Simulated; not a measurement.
{"formula": "Zr2TiNiPd3As4", "space_group": "Pm", "property": "electric field gradients and quadrupole couplings", "method": {"name": "r²SCAN", "program": "our DFT code", "known_error": "In our tests on 74 crystals, 83 quadrupole couplings of various elements lay typically 10% from the measured ones, and within 25% four times in five, though small ones can be far off."}, "notes": ["The gradients are for atoms at rest. Vzz is the tensor's principal value of largest size. A coupling is the size of eQVzz/h, for the isotope's tabulated quadrupole moment Q (Stone, IAEA, INDC(NDS)-0833, 2021). A site's number counts its element's sites in the structure's order.", "The gradient at Ni is less sure than the known error says. In our repeats of gradients over 0.3 × 10²¹ V/m² that passed our other checks, our DFT code's and VASP's sizes differed by over a quarter at 17 of 48 sites of Ni and 12 of 44 of Ir, against 4% of all others.", "At Zr1, Zr2, Ti and Ni, a coarser mesh of k-points may change the gradient by up to a quarter, or by 0.04 × 10²¹ V/m² where it is small."], "caution": "Some of these results are doubtful; see the notes after them.", "values": {"sites": {"Zr1": {"Vzz_1e21_V_per_m2": -2.23, "asymmetry": 0.14, "isotope": "91Zr", "quadrupole_coupling_size_MHz": 9.49, "highest_NQR_line_MHz": 2.84}, "Zr2": {"Vzz_1e21_V_per_m2": -4.51, "asymmetry": 0.94, "isotope": "91Zr", "quadrupole_coupling_size_MHz": 19.2, "highest_NQR_line_MHz": 5.12}, "Ti": {"Vzz_1e21_V_per_m2": -1.23, "asymmetry": 0.56, "isotope": "49Ti", "quadrupole_coupling_size_MHz": 7.37, "highest_NQR_line_MHz": 1.53}, "Ni": {"Vzz_1e21_V_per_m2": 1.21, "asymmetry": 0.05, "isotope": "61Ni", "quadrupole_coupling_size_MHz": 4.72, "highest_NQR_line_MHz": 2.36}, "Pd1": {"Vzz_1e21_V_per_m2": null}, "Pd2": {"Vzz_1e21_V_per_m2": null}, "Pd3": {"Vzz_1e21_V_per_m2": null}, "As1": {"Vzz_1e21_V_per_m2": -15.3, "asymmetry": 0.7, "Vzz_axis": "towards a neighbouring Zr", "isotope": "75As", "quadrupole_coupling_size_MHz": 115, "highest_NQR_line_MHz": 61.9}, "As2": {"Vzz_1e21_V_per_m2": -4.37, "asymmetry": 0.07, "Vzz_axis": "along b", "isotope": "75As", "quadrupole_coupling_size_MHz": 32.9, "highest_NQR_line_MHz": 16.4}, "As3": {"Vzz_1e21_V_per_m2": 6.65, "asymmetry": 0.65, "Vzz_axis": "at 29° to its shortest bond (to Pd)", "isotope": "75As", "quadrupole_coupling_size_MHz": 50.0, "highest_NQR_line_MHz": 26.7}, "As4": {"Vzz_1e21_V_per_m2": 10.6, "asymmetry": 0.27, "Vzz_axis": "towards a neighbouring Ni", "isotope": "75As", "quadrupole_coupling_size_MHz": 79.6, "highest_NQR_line_MHz": 40.3}}}, "structure": {"cell": {"a": 6.496, "b": 3.85, "c": 7.605, "beta": 91.24}, "sites": [["Zr", "1a", 0, 0, 0], ["Zr", "1b", 0.4393, 0.5, 0.5029], ["Ti", "1a", 0.5093, 0, 0.8744], ["Ni", "1b", 0.8187, 0.5, 0.7465], ["Pd", "1a", 0.1127, 0, 0.6246], ["Pd", "1a", 0.6108, 0, 0.2555], ["Pd", "1b", 0.3299, 0.5, 0.129], ["As", "1a", 0.1926, 0, 0.3103], ["As", "1a", 0.7236, 0, 0.584], ["As", "1b", 0.222, 0.5, 0.8132], ["As", "1b", 0.7184, 0.5, 0.0488]], "relaxed_in": "r²SCAN", "starting_structure": "a calculated one from the Open Quantum Materials Database"}, "ground_state": {"method": "r²SCAN", "program": "our DFT code", "energy_above_hull_meV_per_atom": 28, "magnetic_order": "none"}, "notes_on_the_results": {"notes": ["In 10²¹ V/m², Vzz comes out as −4.46 (asymmetry 0.28) at Pd1, −3.49 (asymmetry 0.18) at Pd2 and +2.76 (asymmetry 0.04) at Pd3. That isn't given as a value, since it's what is left of large parts that cancel, on which our codes have disagreed.", "By Löwdin's projections, As1's p orbital along the axis of Vzz holds 1.35 electrons, and the two across it 1.20 each on average; As3's p orbital along the axis of Vzz holds 1.28 electrons, and the two across it 1.32 each on average; As4's p orbital along the axis of Vzz holds 1.24 electrons, and the two across it 1.32 each on average. These counts move charge from anions to cations, so they compare only between sites with like neighbours, and to about 0.03 electron. In our tests an imbalance of under 0.2 electron followed the gradient poorly.", "Where the asymmetry is near 1, Vzz's sign and axis say little."]}, "run_times": {"this_property": ["Our DFT code, r²SCAN single point with electric field gradients, 2 runs (11 atoms): 26 s (480 k-points) and 38 s (924 k-points) on 16 vCPUs (AMD EPYC).", "Our DFT code, r²SCAN single point (11 atoms, 480 k-points): 31 s on 16 vCPUs (AMD EPYC).", "Together these used 25 vCPU-minutes."]}}